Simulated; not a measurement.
{"formula": "Mn4Te3Se", "space_group": "P-6m2", "property": "refractive index and optical absorption", "method": {"name": "r²SCAN by independent particles, moved to HSE06's gap, without excitons, local fields, phonons or spin–orbit coupling", "program": "dft", "known_error": "We have no test on magnets, and in our tests on 54 other crystals with direct gaps over 1.2 eV, it missed the refractive index measured below the gap by 3% on average."}, "notes": ["In a magnet one shift for all transitions is crude, and those within an ion's own shell, which colour many such crystals, are missing. If p, d or f levels of Te form a band edge, spin–orbit coupling mixes them, which can shrink the spread between polarisations.", "The onsets share the error of HSE06's gap. In our tests on eight chalcogenides of divalent manganese, HSE06 missed the measured gap by 0.3 eV on average, and was about 1 eV too narrow in the one oxide.", "The remaining notes are on the crystal's structure and ground state.", "With spin–orbit coupling a gap in r²SCAN is usually too narrow, so it needn't be nearer the real one than the gap without.", "r²SCAN can choose the wrong magnetic order, or give one to a crystal that really has none."], "caution": "Some of these results are doubtful; see the notes after them.", "structure": {"cell": {"a": 4.05, "c": 13.105}, "sites": [["Mn", "2g", 0, 0, 0.1281], ["Mn", "2g", 0, 0, 0.3849], ["Te", "1c", "1/3", "2/3", 0], ["Te", "2i", "2/3", "1/3", 0.2563], ["Se", "1d", "1/3", "2/3", 0.5]], "relaxed_in": "r²SCAN", "starting_structure": "a calculated one from the Materials Project"}, "values": {"refractive_index_at_long_wavelengths": 3.26, "electronic_permittivity": 10.6, "refractive_index_at_589_nm": 4.16, "refractive_index_at_589_nm_by_polarisation": {"across c": 4.22, "along c": 4.05}, "birefringence_at_long_wavelengths": 0.017, "birefringence_at_589_nm": 0.17, "abbe_number": null, "onset_of_direct_absorption_at_1_per_μm_eV": 1.93, "onset_above_band_gap_eV": 0.45, "onset_of_direct_absorption_at_10_per_μm_eV": 2.29, "direct_absorption_at_589_nm_per_μm": 3.0, "efficiency_of_an_ideal_solar_cell_0.5_μm_thick_by_direct_absorption_percent": 17.3}, "ground_state": {"method": "r²SCAN", "program": "dft", "energy_above_hull_meV_per_atom": 62, "magnetic_order": "antiferromagnetic"}, "notes_on_the_results": {"notes": ["Every transition is moved up by 0.68 eV, which makes the least direct gap 1.87 eV, as in HSE06. The band gap in HSE06 is 1.47 eV, and without phonons nothing is absorbed between the two.", "The transition across r²SCAN's least direct gap, at Γ, is allowed: its Kane energy 2|p|²/m is 2.19 eV, as a mean over polarisations (3.3 across c and 0.00 along c). That is summed over the 2 transitions within about 0.03 eV of the lowest.", "Some polarisation reaches 1 per μm at 1.90 eV, and at 2.23 eV all of them do, a spread of 0.32 eV. By axis, it is first reached at 1.90 eV across c and 2.23 eV along c.", "Up to 9 eV, the mean ε₂, smoothed by 0.1 eV, has peaks of 12 at 2.6 eV and 15 at 3.7 eV.", "Light of 589 nm lies above the direct gap, so the index there is the real part of a complex one, which we haven't tested and which can change fast with the wavelength. The mean index rises by 0.2989 from 656 to 486 nm, for an Abbe number of 10.6, which doesn't count, since the crystal absorbs at or near those wavelengths.", "Sunlight (AM1.5G) offers 29.9 mA/cm² above the band gap of 1.47 eV, of which a film 500 nm thick on a mirror, with no reflection at its front, absorbs 16.2 by direct transitions. With only the radiative loss of a perfect absorber with that gap, a film's efficiency would be 17.3%. With so indirect a gap a real film also absorbs with a phonon's help, as silicon does, and could be far more efficient.", "Spin–orbit coupling, which is left out, narrows the band gap by an estimated 0.25 eV, and may move the onsets by as much. The absorption at 589 nm could then be much stronger.", "The remaining notes are on the crystal's structure and ground state.", "Without a U, the gap in r²SCAN of a compound with moments on an open d shell can be several times too narrow."]}, "run_times": {"this_property": ["HSE06 single point with band energies (8 atoms, 50 k-points, bands at 6 k-points, spin-polarised): 58 s on 16 vCPUs (AMD EPYC).", "r²SCAN single point with independent-particle optics (8 atoms, 243 k-points, 117 bands, k·p interpolation between the k-points, spin-polarised): 2.2 min on 4 vCPUs (AMD EPYC).", "r²SCAN single point with independent-particle optics (8 atoms, 243 k-points, 1 k-point for the optics, 33 empty bands, spin-polarised): 75 s on 4 vCPUs (AMD EPYC).", "Together these used 29 vCPU-minutes."]}}